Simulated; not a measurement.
{"formula": "Rb2IrH7", "space_group": "C2/c", "property": "band gap", "method": {"name": "HSE06, without phonons or spin–orbit coupling, but for the values that name the coupling", "program": "dft", "known_error": "In our tests on nine compounds of Pd, Pt or Ir without moments, none an oxide, fluoride or chloride, HSE06 missed the measured gap by 0.3 eV on average, either way."}, "notes": ["If this gap lies between the filled and the empty d levels of Ir, excitations within that shell can absorb light far below it.", "The change that spin–orbit coupling makes to the gap is from HSE06 made self-consistent with it.", "Coordinates of k are in the reciprocal axes of the conventional cell."], "values": {"band_gap_eV": 5.25, "gap_type": "indirect", "valence_top_at": "zone-boundary point k = (0.5, 0.5, 0)", "conduction_bottom_at": "Γ", "least_direct_gap_eV": 5.31, "least_direct_gap_at": "Γ", "band_gap_with_spin_orbit_eV": 5.1, "gap_type_with_spin_orbit": "indirect, but nearly direct", "least_direct_gap_with_spin_orbit_eV": 5.12}, "structure": {"cell": {"a": 13.287, "b": 5.369, "c": 10.634, "beta": 127.02}, "sites": [["Rb", "8f", 0.1575, 0.0005, 0.0531], ["Ir", "4e", 0, 0.4964, 0.25], ["H", "4e", 0, 0.7969, 0.25], ["H", "8f", 0.0604, 0.2534, 0.2239], ["H", "8f", 0.0788, 0.4002, 0.6887], ["H", "8f", 0.1259, 0.4971, 0.4386]], "relaxed_in": "r²SCAN", "starting_structure": "a guess, made by putting other elements into another crystal's structure, and relaxing or resizing it with learned potentials"}, "ground_state": {"method": "r²SCAN", "program": "dft", "energy_above_hull_meV_per_atom": 8, "band_gap_eV": 4.31, "band_gap_with_spin_orbit_eV": 4.15, "magnetic_order": "none"}, "notes_on_the_results": {"notes": ["The remaining notes are on the crystal's structure and ground state.", "The crystal lies 8 meV per atom above another structure of this formula, one from our own calculations in space group P2_1."]}, "run_times": {"this_property": ["HSE06 single point with band energies, 2 runs (20 atoms): 19 s (12 k-points, bands at 2 k-points) and 32 s (24 k-points, bands at 5 k-points) on 16 vCPUs (Intel Xeon).", "HSE06+SOC single point with band energies (20 atoms, 12 k-points, bands at 2 k-points): 50 s on 16 vCPUs (Intel Xeon).", "Together these used 27 vCPU-minutes."]}}